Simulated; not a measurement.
{"formula": "Rh5Ir3", "space_group": "Pmm2", "property": "Bader charges", "method": {"name": "r²SCAN, with Bader's analysis of the density", "program": "our DFT code", "known_error": "In our tests on over 100 crystals, our DFT code's and VASP's mean charges of an element differed by 0.01 e in the median, and by about 0.3 e at most, in perchlorates, where our DFT code's match a calculation with all the electrons."}, "notes": ["Sites are numbered by element in the order of the structure's list, and are given only where an element's atoms differ by 0.05 e or more.", "A Bader charge is not an oxidation state: in a salt it's usually smaller, and in an alloy it also counts how the atoms share the space.", "Our own script averages the atoms' charges, and gives any maximum of the density on a bond between two like atoms of a non-metal or metalloid to those atoms.", "Electrons between the atoms, as in an electride, count as an atom's unless the density has a maximum there.", "The values leave out spin–orbit coupling."], "caution": "The crystal's structure or ground state is in some doubt; see the notes after the results.", "structure": {"cell": {"a": 2.7, "b": 5.398, "c": 7.628}, "sites": [["Rh", "1a", 0, 0, -0.0006], ["Rh", "1a", 0, 0, 0.4973], ["Rh", "1b", 0, 0.5, 0], ["Rh", "2h", 0.5, 0.2508, 0.7478], ["Ir", "1b", 0, 0.5, 0.4976], ["Ir", "2h", 0.5, 0.2501, 0.249]], "relaxed_in": "r²SCAN", "starting_structure": "a calculated one from the Alexandria database"}, "values": {"mean_charges_e": {"Rh": 0.04, "Ir": -0.06}, "charges_of_unlike_sites_e": {"Rh1": 0.03, "Rh2": 0.09, "Rh3": 0.06, "Rh4": 0.0}, "mean_basin_volumes_Å3": {"Rh": 13.5, "Ir": 14.6}}, "ground_state": {"method": "r²SCAN", "program": "our DFT code", "energy_above_hull_meV_per_atom": 9, "magnetic_order": "none"}, "notes_on_the_results": {"notes": ["The remaining notes are on the crystal's structure and ground state.", "Another structure of this formula, one from our own calculations in space group C2/m, lies 7 meV per atom below the crystal."]}, "run_times": {"this_property": ["Our DFT code, r²SCAN single point with Bader charges (8 atoms, 770 k-points): 28 s on 4 vCPUs (AMD EPYC)."]}}